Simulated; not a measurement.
{"formula": "Cs3Ge2BO7", "space_group": "C2/c", "property": "refractive index and optical absorption", "method": {"name": "r²SCAN by independent particles, moved to HSE06's gap, without excitons, local fields, phonons or spin–orbit coupling", "program": "dft", "known_error": "In our tests on 54 crystals with direct gaps over 1.2 eV, it missed the refractive index measured below the gap by 3% on average, while Abbe numbers were about a quarter too high, and absorption near the edge was often only half the measured."}, "notes": ["The remaining notes are on the crystal's structure and ground state.", "The gap in r²SCAN is typically 20 to 30% too narrow, by our tests."], "values": {"refractive_index_at_long_wavelengths": 1.68, "electronic_permittivity": 2.81, "refractive_index_at_589_nm": 1.7, "birefringence_at_long_wavelengths": 0.006, "birefringence_at_589_nm": 0.005, "abbe_number": 54, "onset_of_direct_absorption_at_1_per_μm_eV": 5.95, "onset_above_band_gap_eV": 0.38, "onset_of_direct_absorption_at_10_per_μm_eV": 6.87, "direct_absorption_at_589_nm_per_μm": 0, "efficiency_of_an_ideal_solar_cell_0.5_μm_thick_by_direct_absorption_percent": 0.0}, "structure": {"cell": {"a": 9.716, "b": 16.52, "c": 7.386, "beta": 126.8}, "sites": [["Cs", "4e", 0, 0.0164, 0.25], ["Cs", "8f", 0.2111, 0.1926, 0.723], ["Ge", "8f", 0.1472, 0.408, 0.7224], ["B", "4e", 0, 0.4397, 0.25], ["O", "4e", 0, 0.6458, 0.25], ["O", "8f", 0.0832, 0.3847, 0.4482], ["O", "8f", 0.136, 0.4882, 0.2674], ["O", "8f", 0.1501, 0.1285, 0.08]], "relaxed_in": "r²SCAN", "starting_structure": "a guess, made by putting other elements into another crystal's structure, and relaxing or resizing it with learned potentials"}, "ground_state": {"method": "r²SCAN", "program": "dft", "energy_above_hull_meV_per_atom": 0, "magnetic_order": "none"}, "notes_on_the_results": {"notes": ["Every transition is moved up by 1.03 eV, which makes the least direct gap 5.60 eV, as in HSE06. The band gap in HSE06 is 5.57 eV, and without phonons nothing is absorbed between the two.", "The transition across r²SCAN's least direct gap, at Γ, is forbidden or nearly so: its Kane energy 2|p|²/m is under 0.01 eV. The first transition at that point whose mean Kane energy is 1 eV or more lies 0.62 eV higher.", "Direct absorption that is under 1 per μm, but can still matter in a thick piece, begins at the least direct gap of 5.60 eV.", "Some polarisation reaches 1 per μm at 5.77 eV, and at 6.15 eV all of them do, a spread of 0.38 eV. The first polarisation lies at 12° from c and the last perpendicular to the bc plane, 76° apart.", "Up to 13 eV, the mean ε₂, smoothed by 0.1 eV, has a peak of 2.4 at 8.3 eV.", "The onsets share the error of HSE06's gap. In our tests on crystals other than halides to which it gave 4 to 6 eV, HSE06 missed 14 measured band gaps by 0.4 eV on average, nearly always too narrow, and 28 edges of absorption by as much, either way."]}, "run_times": {"this_property": ["HSE06 single point with band energies (26 atoms, 12 k-points, bands at 3 k-points): 41 s on 16 vCPUs (Intel Xeon).", "r²SCAN single point with independent-particle optics (26 atoms, 36 k-points, 18-point k-mesh for the optics, 194 bands, k·p interpolation between the k-points): 3.2 min on 4 vCPUs (Intel Xeon).", "r²SCAN single point with independent-particle optics (26 atoms, 36 k-points, 1 k-point for the optics, 56 empty bands): 80 s on 4 vCPUs (Intel Xeon).", "Together these used 29 vCPU-minutes."]}}